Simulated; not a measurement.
{"series": "Core levels of the products of the adsorption of NF3 on Ge(100)", "what_changes": "how the surface is ended", "about": "These values are gathered from the members' own records, and the series may have further members that aren't given here. A pair of members is compared in the methods that have both. The methods disagree on it if two put it in opposite orders, each by more than any stated margin, and it's otherwise too close to tell if one is within that margin. Signs are counted likewise. A percentage is null where the mean size is within the margin. Agreement between methods doesn't show that they're right.", "quantities": [{"quantity": "F 1s binding energy from the clean face's vacuum level, in eV", "methods_and_checks": ["Plane-wave PAW DFT in VASP 6.6.1, as the difference of total energies with and without a core hole, corrected on a surface for the hole's periodic images. Each functional takes the same structure, which r²SCAN+rVV10 in our DFT code relaxed, mostly from a learned potential's proposal. Each element's binding energies are tied to one measured line, so the functionals' agreement on their size shows little, and it's their changes between members that test them. The runs have a frozen core, and on our test molecules r²SCAN's 2p shifts of Al, Si, P and S were on average 6 to 7% larger than all-electron PySCF's, by up to 0.6 eV, and some metals' were off by as large a share or more. A small shift whose initial- and final-state parts nearly cancel can be off by a larger one. A member with unlike atoms of an element gives the sort that its note names. Unless the quantity names an element, that atom can be of another element from one member to the next, as the one that binds comes first. Outside metals each face has its own zero, its vacuum level, so a change of binding energy between faces includes that of their potentials, and spectra wouldn't show it as it stands. Members can differ in their site and coverage, and their own records have the known errors."], "members": [{"member": "bare Ge(100), with buckled dimers (p(2×2))", "note": "1s of F, bonded to Ge of the surface", "r²SCAN": 688.9, "HSE06": 688.79, "PBEsol": 688.88}, {"member": "Ge(100)-(2×1), with one H on each dimer atom", "note": "1s of F, bonded to Ge of the surface", "r²SCAN": 688.9, "HSE06": 688.79, "PBEsol": 688.88}, {"member": "Ge(100)-(2×1), with one OH and one H on each dimer, and every OH on the same side of the row", "note": "1s of F, bonded to Ge of the surface", "r²SCAN": 689.04, "HSE06": 689.0, "PBEsol": 689.02}], "agreement": {"margin": 0.1, "all methods": {"on_each_member's_sign": {"agree": 3, "disagree": 0}, "on_each_pair's_order": {"agree": 2, "disagree": 0, "too_close_to_tell": 1}}, "HSE06 against r²SCAN": {"on_each_member's_sign": {"agree": 3, "disagree": 0}, "on_each_pair's_order": {"agree": 2, "disagree": 0, "too_close_to_tell": 1}, "mean_difference": -0.0867, "mean_absolute_difference_as_percent_of_the_mean_size": 0.0, "mean_absolute_difference_in_changes_between_members_as_percent_of_their_mean_size": null}, "PBEsol against r²SCAN": {"on_each_member's_sign": {"agree": 3, "disagree": 0}, "on_each_pair's_order": {"agree": 2, "disagree": 0, "too_close_to_tell": 1}, "mean_difference": -0.02, "mean_absolute_difference_as_percent_of_the_mean_size": 0.0, "mean_absolute_difference_in_changes_between_members_as_percent_of_their_mean_size": null}}}, {"quantity": "shift from free NF3's F bonded to N, in eV", "methods_and_checks": ["Plane-wave PAW DFT in VASP 6.6.1, as the difference of total energies with and without a core hole, corrected on a surface for the hole's periodic images. Each functional takes the same structure, which r²SCAN+rVV10 in our DFT code relaxed, mostly from a learned potential's proposal. Each element's binding energies are tied to one measured line, so the functionals' agreement on their size shows little, and it's their changes between members that test them. The runs have a frozen core, and on our test molecules r²SCAN's 2p shifts of Al, Si, P and S were on average 6 to 7% larger than all-electron PySCF's, by up to 0.6 eV, and some metals' were off by as large a share or more. A small shift whose initial- and final-state parts nearly cancel can be off by a larger one. A member with unlike atoms of an element gives the sort that its note names. Unless the quantity names an element, that atom can be of another element from one member to the next, as the one that binds comes first. Outside metals each face has its own zero, its vacuum level, so a change of binding energy between faces includes that of their potentials, and spectra wouldn't show it as it stands. Members can differ in their site and coverage, and their own records have the known errors."], "members": [{"member": "bare Ge(100), with buckled dimers (p(2×2))", "note": "1s of F, bonded to Ge of the surface; counted from free NF3's F bonded to N", "r²SCAN": -5.9, "HSE06": -6.06, "PBEsol": -5.9}, {"member": "Ge(100)-(2×1), with one H on each dimer atom", "note": "1s of F, bonded to Ge of the surface; counted from free NF3's F bonded to N", "r²SCAN": -5.89, "HSE06": -6.06, "PBEsol": -5.89}, {"member": "Ge(100)-(2×1), with one OH and one H on each dimer, and every OH on the same side of the row", "note": "1s of F, bonded to Ge of the surface; counted from free NF3's F bonded to N", "r²SCAN": -5.76, "HSE06": -5.85, "PBEsol": -5.75}], "agreement": {"margin": 0.1, "all methods": {"on_each_member's_sign": {"agree": 3, "disagree": 0}, "on_each_pair's_order": {"agree": 2, "disagree": 0, "too_close_to_tell": 1}}, "HSE06 against r²SCAN": {"on_each_member's_sign": {"agree": 3, "disagree": 0}, "on_each_pair's_order": {"agree": 2, "disagree": 0, "too_close_to_tell": 1}, "mean_difference": -0.14, "mean_absolute_difference_as_percent_of_the_mean_size": 2.4, "mean_absolute_difference_in_changes_between_members_as_percent_of_their_mean_size": null}, "PBEsol against r²SCAN": {"on_each_member's_sign": {"agree": 3, "disagree": 0}, "on_each_pair's_order": {"agree": 2, "disagree": 0, "too_close_to_tell": 1}, "mean_difference": 0.00333, "mean_absolute_difference_as_percent_of_the_mean_size": 0.1, "mean_absolute_difference_in_changes_between_members_as_percent_of_their_mean_size": null}}}, {"quantity": "N 1s binding energy from the clean face's vacuum level, in eV", "methods_and_checks": ["Plane-wave PAW DFT in VASP 6.6.1, as the difference of total energies with and without a core hole, corrected on a surface for the hole's periodic images. Each functional takes the same structure, which r²SCAN+rVV10 in our DFT code relaxed, mostly from a learned potential's proposal. Each element's binding energies are tied to one measured line, so the functionals' agreement on their size shows little, and it's their changes between members that test them. The runs have a frozen core, and on our test molecules r²SCAN's 2p shifts of Al, Si, P and S were on average 6 to 7% larger than all-electron PySCF's, by up to 0.6 eV, and some metals' were off by as large a share or more. A small shift whose initial- and final-state parts nearly cancel can be off by a larger one. A member with unlike atoms of an element gives the sort that its note names. Unless the quantity names an element, that atom can be of another element from one member to the next, as the one that binds comes first. Outside metals each face has its own zero, its vacuum level, so a change of binding energy between faces includes that of their potentials, and spectra wouldn't show it as it stands. Members can differ in their site and coverage, and their own records have the known errors."], "members": [{"member": "bare Ge(100), with buckled dimers (p(2×2))", "note": "1s of N in F2N, bonded to 2 F, and to Ge of the surface; its own record has a doubt. Its energy was slow to settle, probably as electrons drifted into a level that the hole pulls down, so every functional's value may include some or all of that transfer.", "r²SCAN": 406.17, "HSE06": 406.44, "PBEsol": 406.17}, {"member": "Ge(100)-(2×1), with one H on each dimer atom", "note": "1s of N in F2N, bonded to 2 F, and to Ge of the surface; its own record has a doubt. Its energy was slow to settle, probably as electrons drifted into a level that the hole pulls down, so every functional's value may include some or all of that transfer.", "r²SCAN": 406.34, "HSE06": 406.6, "PBEsol": 406.4}, {"member": "Ge(100)-(2×1), with one OH and one H on each dimer, and every OH on the same side of the row", "note": "1s of N in F2N, bonded to 2 F, and to Ge of the surface; its own record has a doubt. Its energy was slow to settle, probably as electrons drifted into a level that the hole pulls down, so every functional's value may include some or all of that transfer.", "r²SCAN": 406.85, "HSE06": 407.19, "PBEsol": 406.89}], "agreement": {"margin": 0.1, "all methods": {"on_each_member's_sign": {"agree": 3, "disagree": 0}, "on_each_pair's_order": {"agree": 3, "disagree": 0}}, "HSE06 against r²SCAN": {"on_each_member's_sign": {"agree": 3, "disagree": 0}, "on_each_pair's_order": {"agree": 3, "disagree": 0}, "mean_difference": 0.29, "mean_absolute_difference_as_percent_of_the_mean_size": 0.1, "mean_absolute_difference_in_changes_between_members_as_percent_of_their_mean_size": 11.8}, "PBEsol against r²SCAN": {"on_each_member's_sign": {"agree": 3, "disagree": 0}, "on_each_pair's_order": {"agree": 3, "disagree": 0}, "mean_difference": 0.0333, "mean_absolute_difference_as_percent_of_the_mean_size": 0.0, "mean_absolute_difference_in_changes_between_members_as_percent_of_their_mean_size": 8.8}}}, {"quantity": "shift from free NF3's N bonded to 3 F, in eV", "methods_and_checks": ["Plane-wave PAW DFT in VASP 6.6.1, as the difference of total energies with and without a core hole, corrected on a surface for the hole's periodic images. Each functional takes the same structure, which r²SCAN+rVV10 in our DFT code relaxed, mostly from a learned potential's proposal. Each element's binding energies are tied to one measured line, so the functionals' agreement on their size shows little, and it's their changes between members that test them. The runs have a frozen core, and on our test molecules r²SCAN's 2p shifts of Al, Si, P and S were on average 6 to 7% larger than all-electron PySCF's, by up to 0.6 eV, and some metals' were off by as large a share or more. A small shift whose initial- and final-state parts nearly cancel can be off by a larger one. A member with unlike atoms of an element gives the sort that its note names. Unless the quantity names an element, that atom can be of another element from one member to the next, as the one that binds comes first. Outside metals each face has its own zero, its vacuum level, so a change of binding energy between faces includes that of their potentials, and spectra wouldn't show it as it stands. Members can differ in their site and coverage, and their own records have the known errors."], "members": [{"member": "bare Ge(100), with buckled dimers (p(2×2))", "note": "1s of N in F2N, bonded to 2 F, and to Ge of the surface; counted from free NF3's N bonded to 3 F; its own record has a doubt. Its energy was slow to settle, probably as electrons drifted into a level that the hole pulls down, so every functional's value may include some or all of that transfer.", "r²SCAN": -8.04, "HSE06": -8.07, "PBEsol": -7.96}, {"member": "Ge(100)-(2×1), with one H on each dimer atom", "note": "1s of N in F2N, bonded to 2 F, and to Ge of the surface; counted from free NF3's N bonded to 3 F; its own record has a doubt. Its energy was slow to settle, probably as electrons drifted into a level that the hole pulls down, so every functional's value may include some or all of that transfer.", "r²SCAN": -7.87, "HSE06": -7.92, "PBEsol": -7.72}, {"member": "Ge(100)-(2×1), with one OH and one H on each dimer, and every OH on the same side of the row", "note": "1s of N in F2N, bonded to 2 F, and to Ge of the surface; counted from free NF3's N bonded to 3 F; its own record has a doubt. Its energy was slow to settle, probably as electrons drifted into a level that the hole pulls down, so every functional's value may include some or all of that transfer.", "r²SCAN": -7.36, "HSE06": -7.32, "PBEsol": -7.24}], "agreement": {"margin": 0.1, "all methods": {"on_each_member's_sign": {"agree": 3, "disagree": 0}, "on_each_pair's_order": {"agree": 3, "disagree": 0}}, "HSE06 against r²SCAN": {"on_each_member's_sign": {"agree": 3, "disagree": 0}, "on_each_pair's_order": {"agree": 3, "disagree": 0}, "mean_difference": -0.0133, "mean_absolute_difference_as_percent_of_the_mean_size": 0.5, "mean_absolute_difference_in_changes_between_members_as_percent_of_their_mean_size": 13.2}, "PBEsol against r²SCAN": {"on_each_member's_sign": {"agree": 3, "disagree": 0}, "on_each_pair's_order": {"agree": 3, "disagree": 0}, "mean_difference": 0.117, "mean_absolute_difference_as_percent_of_the_mean_size": 1.5, "mean_absolute_difference_in_changes_between_members_as_percent_of_their_mean_size": 10.3}}}, {"quantity": "shift from the substrate's own line, of a surface atom that the species has changed, in eV", "methods_and_checks": ["Plane-wave PAW DFT in VASP 6.6.1, as the difference of total energies with and without a core hole, corrected on a surface for the hole's periodic images. Each functional takes the same structure, which r²SCAN+rVV10 in our DFT code relaxed, mostly from a learned potential's proposal. Each element's binding energies are tied to one measured line, so the functionals' agreement on their size shows little, and it's their changes between members that test them. The runs have a frozen core, and on our test molecules r²SCAN's 2p shifts of Al, Si, P and S were on average 6 to 7% larger than all-electron PySCF's, by up to 0.6 eV, and some metals' were off by as large a share or more. A small shift whose initial- and final-state parts nearly cancel can be off by a larger one. A member with unlike atoms of an element gives the sort that its note names. Unless the quantity names an element, that atom can be of another element from one member to the next, as the one that binds comes first. Outside metals each face has its own zero, its vacuum level, so a change of binding energy between faces includes that of their potentials, and spectra wouldn't show it as it stands. Members can differ in their site and coverage, and their own records have the known errors."], "members": [{"member": "bare Ge(100), with buckled dimers (p(2×2))", "note": "3d5/2 of surface Ge bonded to 3 Ge, and to F of the species", "r²SCAN": 0.76, "HSE06": 0.81, "PBEsol": 0.69}, {"member": "Ge(100)-(2×1), with one H on each dimer atom", "note": "3d5/2 of surface Ge bonded to H and 2 Ge, and to F of the species", "r²SCAN": 0.98, "HSE06": 0.99, "PBEsol": 0.88}, {"member": "Ge(100)-(2×1), with one OH and one H on each dimer, and every OH on the same side of the row", "note": "3d5/2 of surface Ge bonded to O and 2 Ge, and to F of the species", "r²SCAN": 1.1, "HSE06": 1.15, "PBEsol": 0.99}], "agreement": {"margin": 0.1, "all methods": {"on_each_member's_sign": {"agree": 3, "disagree": 0}, "on_each_pair's_order": {"agree": 3, "disagree": 0}}, "HSE06 against r²SCAN": {"on_each_member's_sign": {"agree": 3, "disagree": 0}, "on_each_pair's_order": {"agree": 3, "disagree": 0}, "mean_difference": 0.0367, "mean_absolute_difference_as_percent_of_the_mean_size": 3.9, "mean_absolute_difference_in_changes_between_members_as_percent_of_their_mean_size": 11.8}, "PBEsol against r²SCAN": {"on_each_member's_sign": {"agree": 3, "disagree": 0}, "on_each_pair's_order": {"agree": 3, "disagree": 0}, "mean_difference": -0.0933, "mean_absolute_difference_as_percent_of_the_mean_size": 9.9, "mean_absolute_difference_in_changes_between_members_as_percent_of_their_mean_size": 11.8}}}]}